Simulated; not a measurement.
{"formula": "HfAgAu", "space_group": "I4mm", "property": "plasma frequency and Fermi velocity", "method": {"name": "r²SCAN", "program": "The DFT code and BoltzTraP2 26.3.1", "known_error": "In our tests on 28 metals, its plasma frequencies missed the measured ones by 13% in the median and were mostly too high, most of all in the magnets Fe and FeSn, at 1.7 and 2.6 times the measured."}, "notes": ["BoltzTraP2 interpolated the bands from 338 irreducible k-points. The sums over the Fermi surface are at 300 K, without spin–orbit coupling. The plasma frequency is Drude's, unscreened. All electrons are taken to have one mean free path λ, which isn't calculated. Correlations that make electrons heavier are left out.", "These are the figures of the magnetic order that is given, and can change much with that order."], "caution": "The crystal's structure or ground state is in some doubt; see the notes after the results.", "values": {"plasma_frequency_eV": 3.31, "rms_fermi_velocity_1e5_m_per_s": 5.17, "resistivity_times_mean_free_path_1e-16_ohm_m2": 24.4, "lowest_plasma_frequency_eV": 2.83, "highest_plasma_frequency_eV": 3.53, "resistivity_times_mean_free_path_along_best_axis_1e-16_ohm_m2": 21.9, "resistivity_times_mean_free_path_along_worst_axis_1e-16_ohm_m2": 31.9, "spin_polarisation_of_current_percent": -2}, "structure": {"cell": {"a": 3.534, "c": 8.813}, "sites": [["Hf", "2a", 0, 0, 0], ["Ag", "2a", 0, 0, 0.3274], ["Au", "2a", 0, 0, 0.6654]], "relaxed_in": "r²SCAN", "starting_structure": "a calculated one from the Open Quantum Materials Database"}, "ground_state": {"method": "r²SCAN", "program": "dft", "energy_above_hull_meV_per_atom": 75, "magnetic_order": "ferromagnetic", "kind_of_order_is_decided_in_this_method": false}, "notes_on_the_results": {"notes": ["The plasma frequency is 3.53 eV in the ab plane and 2.83 along c, with a root mean square of 3.31.", "The resistivity times λ is 21.9 × 10⁻¹⁶ Ω m² in the ab plane and 31.9 along c, with a harmonic mean of 24.4.", "The mean plasma frequency is 2.31 eV for the majority spin and 2.37 eV for the minority spin, which add in squares. In these sums the two spins have 0.18 and 0.11 states per eV and atom, with root-mean-square velocities of 4.62 and 5.94 × 10⁵ m/s. With one relaxation time, the current's spin polarisation is 2%, in favour of the minority spin.", "The remaining notes are on the crystal's structure and ground state.", "The magnetic order is undecided, since the lowest states are too close to rank with confidence. DFT often gives a metal weak moments that the real one lacks, so this one's may not be real."]}, "run_times": {"this_property": ["r²SCAN single point with band energies (3 atoms, 4,000 k-points, bands at 153 k-points, spin-polarised): 50 s on 4 vCPUs (Intel Xeon).", "r²SCAN single point with band energies, 2 runs (3 atoms, 4,000 k-points, spin-polarised): 16 s (bands at 338 k-points) and 19 s (bands at 320 k-points) on 16 vCPUs (AMD EPYC).", "BoltzTraP2, band interpolation and Boltzmann transport, 2 runs (3 atoms, 5 bands): 11 s (153 irreducible k-points) and 11 s (338 irreducible k-points) on 4 vCPUs (AMD EPYC).", "Together these used 14 vCPU-minutes."]}}